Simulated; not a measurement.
{"formula": "Ag4ZnF6", "space_group": "P4/mnc", "property": "band gap under pressure", "method": {"name": "r²SCAN, from cells of slightly less and more volume with the shape and atoms relaxed, at 0 K", "program": "dft", "known_error": "In our tests of r²SCAN on nine mostly stiff crystals without moments, the gap's dE/d ln V was on average 1.0 eV from the measured one and its dE/dP 7 meV per GPa, though a soft crystal's error per GPa can be many times that."}, "notes": ["The remaining notes are on the crystal's structure and ground state.", "r²SCAN puts Cu's and Ag's filled d levels too high, so such a compound's gap is typically 1 to 2 eV too narrow, and can close."], "caution": "Some of these results are doubtful; see the notes after them.", "structure": {"cell": {"a": 6.556, "c": 7.083}, "sites": [["Ag", "8g", 0.1509, 0.6509, 0.25], ["Zn", "2a", 0, 0, 0], ["F", "4e", 0, 0, 0.2787], ["F", "8h", 0.1049, 0.2964, 0]], "relaxed_in": "r²SCAN", "starting_structure": "a calculated one from the Alexandria database"}, "values": {"gap_slope_with_pressure_meV_per_GPa": -23.6, "gap_slope_with_log_volume_eV": 1.33, "least_direct_gap_slope_with_log_volume_eV": 1.33, "hydrostatic_bulk_modulus_GPa": 56.4}, "ground_state": {"method": "r²SCAN", "program": "dft", "energy_above_hull_meV_per_atom": 54, "band_gap_eV": 1.12, "magnetic_order": "none"}, "notes_on_the_results": {"notes": ["With 2% less and more volume (steps of 0.02 in ln V), and the shape and atoms relaxed, the pressure changes by +1.19 and −1.07 GPa, which is a bulk modulus of 56.4 GPa. Each 1% of volume changes a by 0.26% and c by 0.48%.", "The r²SCAN gap changes by −26 meV when squeezed and by +27 meV when stretched, so dE/d ln V is 1.33 eV and dE/dP is −23.6 meV per GPa.", "The gap stays direct, so the least direct gap has nearly the same slope.", "A small strain leads to a lower energy, so the structure may be unstable, and these results are for it with its symmetry kept."]}, "run_times": {"this_property": ["r²SCAN relaxation in a fixed cell, 7 runs (22 atoms, 128 k-points): from 9 s (1 step) to 20 s (4 steps) on 16 vCPUs (AMD EPYC), summing to 98 s.", "r²SCAN single point with band energies, 3 runs (22 atoms, 36 k-points, bands at 15 k-points): 11 to 14 s each on 4 vCPUs (AMD EPYC), summing to 38 s.", "Together these used 29 vCPU-minutes."]}}